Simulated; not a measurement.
{"formula": "Ba3MgRu2O9", "space_group": "P-3m1", "property": "orbital make-up of the electronic states", "method": {"name": "r²SCAN, with Löwdin's projections of the states", "program": "our DFT code", "known_error": "In our tests on 61 crystals, our DFT code and VASP agreed within 0.05 eV on a centre and 1 point on a share nine times in ten, but another choice of orbitals often changes a share by 10 to 60% of itself, and typically moves a centre by 0.1 eV, or by 0.3 for an early metal's d and 0.7 for a metal's p."}, "notes": ["Our DFT code projects the states on free atoms' orbitals, made orthogonal by Löwdin's method, and our own script averages over energy, so counts and shares are approximate.", "A shell's centre is the mean energy of the middle 80% of its filled states, over all its element's atoms, and its marks are the means around their 10% and 90% points. Its count includes its share of the bonds, so a formally empty shell has one too.", "What a shell has below the lowest energy that is counted, as in the 2s bands of N, O and F, is left out, so its count can be short.", "Energies are from the valence-band top, and states are counted down to −12 eV, or −17 for Ba 5p. A shell may have gaps between its marks, so its centre is a mean and needn't be a level. Weight in a distant band can pull a mark far out, and the centre too.", "The shares of the highest filled and the lowest empty state are means over any states that are degenerate with them. Those within 0.3 eV can differ, since a flatter band nearby can outweigh that state.", "The rest of the states lies in shells that aren't named, such as most elements' outer s, or in no orbital, as between the atoms. Most metals' empty p shells aren't projected on, so their neighbours' counts and shares take in part of that weight.", "The empty d shell of Ba is projected on for the shares, and not for the counts.", "The d shell of Ba is wide enough to take in part of the neighbours' states, so its weight in the filled states can be too high.", "These states are calculated without spin–orbit coupling, which would split Ba 5p.", "The remaining notes are on the crystal's structure and ground state.", "r²SCAN can choose the wrong magnetic order, or give one to a crystal that really has none."], "caution": "The crystal's structure or ground state is in some doubt; see the notes after the results.", "values": {"filled_shells": {"Ba 5p": {"electrons_per_atom": 5.9, "centre_eV": -10.78, "lower_mark_eV": -11.1, "upper_mark_eV": -9.1}, "Ru 4d": {"electrons_per_atom": 5.6, "centre_eV": -4.21, "lower_mark_eV": -6.3, "upper_mark_eV": -0.3}, "O 2p": {"electrons_per_atom": 5.1, "centre_eV": -2.74, "lower_mark_eV": -5.6, "upper_mark_eV": -0.8}}, "shares_within_0.3_eV_of_the_valence_band_top_percent": {"O 2p": 57, "Ru 4d": 37, "Ba 5d": 3, "the rest": 3}, "shares_within_0.3_eV_of_the_conduction_band_bottom_percent": {"Ru 4d": 60, "O 2p": 32, "Ba 5d": 4, "the rest": 3}, "shares_of_the_highest_filled_state_percent": {"O 2p": 59, "Ru 4d": 37, "Ba 5d": 2, "the rest": 3}, "shares_of_the_lowest_empty_state_percent": {"Ru 4d": 65, "O 2p": 26, "Ba 5d": 7, "the rest": 3}}, "structure": {"cell": {"a": 5.695, "c": 6.976}, "sites": [["Ba", "1a", 0, 0, 0], ["Ba", "2d", "1/3", "2/3", 0.334], ["Mg", "1b", 0, 0, 0.5], ["Ru", "2d", "1/3", "2/3", 0.8295], ["O", "3e", 0.5, 0, 0], ["O", "6i", 0.1735, 0.8265, 0.6754]], "relaxed_in": "r²SCAN", "starting_structure": "a calculated one from the Alexandria database"}, "ground_state": {"method": "r²SCAN", "program": "our DFT code", "energy_above_hull_meV_per_atom": 12, "magnetic_order": "antiferromagnetic"}, "notes_on_the_results": {"notes": ["The highest energy at which Ba 5p holds most of the states is −10.42 eV, and the next band begins 3.75 eV above that.", "The remaining notes are on the crystal's structure and ground state.", "The crystal lies 12 meV per atom above another structure of this formula, one from the Materials Project in space group P6_3/mmc.", "Without a U, the gap in r²SCAN of a compound with moments on an open d shell can be several times too narrow.", "The ground state leaves out spin–orbit coupling, which is strong on Ru, and can change or remove the moments, and with them the order and any gap."]}, "run_times": {"this_property": ["Our DFT code, r²SCAN single point with density of states, 2 runs (15 atoms, 100 k-points, 968-point k-mesh for the density of states, spin-polarised): 43 to 47 s each on 16 vCPUs (AMD EPYC).", "Of these, the runs added for the analysis of the shells (methods run: r²SCAN) used 11 vCPU-minutes.", "Of these, the runs added for the analysis of the band edges (methods run: r²SCAN) used 13 vCPU-minutes.", "A calculation may also rest on runs that weren't added for it."]}}